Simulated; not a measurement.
{"conductor": "TiSi2 (C49)", "space_group": "Cmcm (63)", "shape": "a free-standing (010) film with both faces ending in Si that, as cut, lies 1.99 Å above the next layer, of Ti", "atoms_in_the_bare_cut's_repeat": "Ti8Si18", "nominal_thickness_nm_at_r²SCAN's_lattice": 2.93, "series": ["The (010) films of TiSi2 (C49) with both faces ending in Si that, as cut, lies 1.99 Å above the next layer, of Ti", "Conductors' bare films of about 3 nm in thickness"], "about": "The ballistic conductance counts the channels that are open along the current, with the atoms at rest. It's the most that this perfect periodic structure could pass, with ideal contacts, and isn't a resistivity: a real line conducts far less once it's longer than a mean free path, and roughness can scatter its surface's states most.", "method": "Plane-wave PAW DFT in VASP, in r²SCAN, PBEsol and RPBE, at 450 eV, with the datasets Si and Ti_pv, about 15 Å of vacuum and no dipole correction. The structure is r²SCAN's, and in PBEsol and RPBE it's scaled evenly to that method's own bulk volume, without being relaxed again. The self-consistent run, which gives the work function, has a Gaussian smearing of 0.06 eV, and k-points that span 60 Å or more. In its fixed potential we took the bands and their slopes at 544 k-points in r²SCAN, on a mesh that is 2 times as fine near the Fermi level. Our own script then continued each level linearly across its cell of that mesh, found the chemical potential at 300 K, and averaged the number of open channels over the electrons' energies. The bulk's values are calculated likewise, along the same direction. The nominal thickness is that of a layer that holds the conductor's atoms at the bulk's mean volume for an atom. The excess energy is at 0 K, over as much of the bulk crystal as its atoms make, with the rest as diamond Si. That is a lower bound, as the conductor may form a richer compound before it can stand beside that element. 1 fΩ m² is 10⁻¹⁵ Ω m², and one quantum is 77.5 µS.", "structure_found_by": "It's a flat cut through the crystal. It keeps r²SCAN's bulk lattice along its plane, in the shortest repeat. PBEsol relaxed all its atoms, both as cut and from a shaken start with no symmetry. The shaken one ended no lower, to within 8 meV, so r²SCAN then relaxed the other. Longer repeats and other packings weren't searched, so it needn't be the lowest form, and a real film might reconstruct or break up. r²SCAN's relaxation has 0.1 eV of smearing, and k-points that span 40 Å or more. With those it also tried a start with parallel moments and one with mixed signs. No moment of 0.1 μB stayed that lowers the cell by 3 meV, so the final runs start with no spin.", "tests": "Our sums gave free electrons' exact conductance within 1% in one, two and three dimensions, but they can miscount at a node or a small gap, usually upwards, unless the mesh there is very fine. Several metals' bulk conductances are within about 1% of those that a second code, our DFT code, gave by another method, and CoSi's and CuAl2's within 3%. A finer mesh moved most tested bulks' by at most about 1%. In seven films, of Cu, Ru, Mo, NiAl, MoP, CoSi and NbAs, a cutoff of 600 eV, 5 Å more vacuum, denser k-points or a finer mesh for the bands moved r²SCAN's conductance by at most 1.1%, its excess energy by 0.4% and its work function by 0.03 eV (0.7%). ", "lab_check": "The conductance hasn't been checked against measurements. The work functions missed our check, on 24 clean faces of ten elements, in films of 1.5 nm or more, against Derry, Kern and Worth's recommended values (as arXiv:1902.07811 quotes them). On average r²SCAN's were 0.28 eV (5.9%) off, PBEsol's 0.20 eV (4.2%) and RPBE's 0.41 eV (8.7%), mostly too low, where our mark was 5%. Their changes between faces were 38 to 43% off, against a mark of 35%, though about 89% had the right sign.", "results": {"r²SCAN": {"ballistic_conductance_along": {"[100]": {"in_quanta_of_2e2_over_h_per_nm_of_width": 15.5, "per_area_of_the_cross_section_per_fOhm_m2": 0.411, "the_bulk's_per_fOhm_m2": 0.362, "over_the_bulk's": 1.13, "quanta_with_the_chemical_potential_shifted_by_eV": {"-0.2": 16.4, "-0.1": 15.7, "+0.1": 14.7, "+0.2": 13.8}, "conductivity_over_the_bulk's_if_all_states_had_one_lifetime": 1.08}, "[001]": {"in_quanta_of_2e2_over_h_per_nm_of_width": 16.6, "per_area_of_the_cross_section_per_fOhm_m2": 0.439, "the_bulk's_per_fOhm_m2": 0.375, "over_the_bulk's": 1.17, "quanta_with_the_chemical_potential_shifted_by_eV": {"-0.2": 17.0, "-0.1": 16.5, "+0.1": 15.8, "+0.2": 15.8}, "conductivity_over_the_bulk's_if_all_states_had_one_lifetime": 1.07}}, "density_of_states_at_the_chemical_potential_per_eV_and_atom_of_the_conductor": 0.332, "the_bulk's_density_of_states": 0.249, "work_function_eV": 5.22, "excess_energy_eV_per_atom": 0.116, "excess_energy_per_nominal_surface_J_m2": 1.92}, "PBEsol": {"lengths_scaled_by": 0.994, "ballistic_conductance_along": {"[100]": {"in_quanta_of_2e2_over_h_per_nm_of_width": 15.9, "per_area_of_the_cross_section_per_fOhm_m2": 0.424, "the_bulk's_per_fOhm_m2": 0.378, "over_the_bulk's": 1.12, "quanta_with_the_chemical_potential_shifted_by_eV": {"-0.2": 17.3, "-0.1": 16.0, "+0.1": 15.2, "+0.2": 14.2}, "conductivity_over_the_bulk's_if_all_states_had_one_lifetime": 1.04}, "[001]": {"in_quanta_of_2e2_over_h_per_nm_of_width": 16.6, "per_area_of_the_cross_section_per_fOhm_m2": 0.442, "the_bulk's_per_fOhm_m2": 0.383, "over_the_bulk's": 1.15, "quanta_with_the_chemical_potential_shifted_by_eV": {"-0.2": 17.1, "-0.1": 16.7, "+0.1": 16.0, "+0.2": 15.8}, "conductivity_over_the_bulk's_if_all_states_had_one_lifetime": 1.0}}, "density_of_states_at_the_chemical_potential_per_eV_and_atom_of_the_conductor": 0.364, "the_bulk's_density_of_states": 0.263, "work_function_eV": 5.18, "excess_energy_eV_per_atom": 0.102, "excess_energy_per_nominal_surface_J_m2": 1.72}, "RPBE": {"lengths_scaled_by": 1.0098, "ballistic_conductance_along": {"[100]": {"in_quanta_of_2e2_over_h_per_nm_of_width": 15.8, "per_area_of_the_cross_section_per_fOhm_m2": 0.413, "the_bulk's_per_fOhm_m2": 0.357, "over_the_bulk's": 1.16, "quanta_with_the_chemical_potential_shifted_by_eV": {"-0.2": 16.8, "-0.1": 15.9, "+0.1": 14.6, "+0.2": 14.0}, "conductivity_over_the_bulk's_if_all_states_had_one_lifetime": 1.11}, "[001]": {"in_quanta_of_2e2_over_h_per_nm_of_width": 16.4, "per_area_of_the_cross_section_per_fOhm_m2": 0.428, "the_bulk's_per_fOhm_m2": 0.366, "over_the_bulk's": 1.17, "quanta_with_the_chemical_potential_shifted_by_eV": {"-0.2": 16.8, "-0.1": 16.6, "+0.1": 15.4, "+0.2": 15.9}, "conductivity_over_the_bulk's_if_all_states_had_one_lifetime": 1.06}}, "density_of_states_at_the_chemical_potential_per_eV_and_atom_of_the_conductor": 0.371, "the_bulk's_density_of_states": 0.27, "work_function_eV": 5.04, "excess_energy_eV_per_atom": 0.096, "excess_energy_per_nominal_surface_J_m2": 1.56}}, "agreement_on_the_conductance_per_area": {"[100]": {"range_across_methods_as_percent_of_their_mean": 3, "it_is": "above the bulk's in every method"}, "[001]": {"range_across_methods_as_percent_of_their_mean": 3, "it_is": "above the bulk's in every method"}}, "inside_the_film": {"about": "In r²SCAN. The shares of the conductance along [100] weigh each state by its projections on the atoms' spheres, which favour d orbitals.", "layers": 21, "spacings_of_the_top_layers_in_the_bulk_and_here_A": [[1.986, 2.105], [0.607, 0.451], [1.576, 1.638]], "percent_of_the_conductance_by_layer_from_the_top": [["Si2", 8.2], ["Ti", 11.4], ["Si", 1.0], ["Si", 0.7], ["Ti", 8.3], ["Si2", 1.7], ["Ti", 8.5], ["Si", 0.8], ["Si", 0.8], ["Ti", 7.8], ["Si2", 1.7], ["Ti", 7.8], ["Si", 0.8], ["Si", 0.8], ["Ti", 8.5], ["Si2", 1.7], ["Ti", 8.3], ["Si", 0.7], ["Si", 1.0], ["Ti", 11.4], ["Si2", 8.2]]}, "structure_in_r²SCAN": {"repeat_A": [[3.5282, 0.0, 0.0], [0.0, 3.5662, 0.0]], "currents'_directions": {"[100]": [1.0, 0.0, 0.0], "[001]": [0.0, -1.0, 0.0]}, "atoms_A": [["Si", 3.528, -0.892, 7.424], ["Si", 1.764, -2.675, 7.504], ["Ti", 1.764, -0.892, 9.569], ["Si", 3.528, -2.675, 10.02], ["Si", 3.528, -0.892, 11.658], ["Ti", 1.764, -2.675, 12.321], ["Si", 1.764, -0.892, 14.286], ["Si", 3.528, -2.675, 14.296], ["Ti", 3.528, -0.892, 16.291], ["Si", 1.764, -2.675, 16.88], ["Si", 1.764, -0.892, 18.457], ["Ti", 3.528, -2.675, 19.066], ["Si", 3.528, -0.892, 21.045], ["Si", 1.764, -2.675, 21.055], ["Ti", 1.764, -0.892, 23.034], ["Si", 3.528, -2.675, 23.643], ["Si", 3.528, -0.892, 25.22], ["Ti", 1.764, -2.675, 25.809], ["Si", 1.764, -0.892, 27.804], ["Si", 3.528, -2.675, 27.814], ["Ti", 3.528, -0.892, 29.779], ["Si", 1.764, -2.675, 30.442], ["Si", 1.764, -0.892, 32.08], ["Ti", 3.528, -2.675, 32.531], ["Si", 3.528, -0.892, 34.596], ["Si", 1.764, -2.675, 34.676]]}, "run_times": ["r²SCAN relaxation of a bulk crystal, in VASP, 4 runs (2 to 6 atoms): 14 to 441 s each on 16 vCPUs (AMD EPYC, Intel Xeon).", "r²SCAN bands of a bulk crystal, in VASP (6 atoms): 3,177 s on 32 vCPUs (Intel Xeon).", "PBEsol relaxation of a bulk crystal, in VASP, 4 runs (2 to 6 atoms): 5 to 194 s each on 16 vCPUs (AMD EPYC, Intel Xeon).", "PBEsol bands of a bulk crystal, in VASP (6 atoms): 1,319 s on 32 vCPUs (Intel Xeon).", "RPBE relaxation of a bulk crystal, in VASP, 4 runs (2 to 6 atoms): 10 to 260 s each on 16 vCPUs (AMD EPYC, Intel Xeon).", "RPBE bands of a bulk crystal, in VASP (6 atoms): 2,417 s on 32 vCPUs (AMD EPYC).", "PBEsol relaxation of a film, in VASP, 2 runs (26 atoms): 858 to 1,988 s each on 32 vCPUs (AMD EPYC, Intel Xeon).", "r²SCAN relaxation of a film, in VASP (26 atoms): 2,911 s on 32 vCPUs (AMD EPYC).", "r²SCAN single point of a film, in VASP, 2 runs (26 atoms): 1,078 to 1,317 s each on 32 vCPUs (AMD EPYC, Intel Xeon).", "r²SCAN bands of a film, in VASP (26 atoms): 5,934 s on 32 vCPUs (Intel Xeon).", "r²SCAN single point of a bulk crystal, in VASP, 2 runs (2 to 6 atoms): 27 to 308 s each on 16 vCPUs (AMD EPYC).", "PBEsol bands of a film, in VASP (26 atoms): 1,188 s on 32 vCPUs (Intel Xeon).", "PBEsol single point of a bulk crystal, in VASP, 2 runs (2 to 6 atoms): 9 to 144 s each on 16 vCPUs (AMD EPYC, Intel Xeon).", "RPBE bands of a film, in VASP (26 atoms): 3,287 s on 32 vCPUs (Intel Xeon).", "RPBE single point of a bulk crystal, in VASP, 2 runs (2 to 6 atoms): 9 to 143 s each on 16 vCPUs (AMD EPYC, Intel Xeon)."]}